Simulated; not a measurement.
{"film": "amorphous InGaZnO₄ of low density (5.24 g/cm³)", "defect": "one added H", "method": "Plane-wave PAW DFT in VASP 6.6.1, with the potentials In_d, Ga_d_GW, Zn, O and H, at 450 eV, in a periodic amorphous cell of about 72 metal atoms, made self-consistent at the one k-point (¼, ¼, ¼). Each run begins with a rough one in PBEsol, which in a charged cell gives a BRMIX warning, as it starts from neutral atoms. Every run is a single point at a structure that r²SCAN relaxed in our DFT code, in a cell that a learned potential had quenched. A defect's structure is a minimum from a search about one site. It needn't be the lowest there, nor its charge the stable one. The cell has one defect for about 100 O, and a uniform background cancels any charge. Its O are matched to the perfect film's by the least movement, which also names any vacant site, and a distance from the defect is from the nearest of that site and its H. r²SCAN and LAK are meta-GGAs, and HSE06 is a screened hybrid. A shift is a core electron's binding energy, as XPS sees it, less its element's mean in the perfect cell. An initial-state shift has no hole, and is that of the depth of r²SCAN's 1s level, for the metals too. A shift with the hole comes from the cost in total energy of taking an electron from one atom's O 1s, In 3d, Ga 2p or Zn 2p shell and out of the cell, while the valence electrons relax, without spin, and the atoms and the other core electrons are held. That cost less the 1s level's depth is set against its mean over eight O, or two atoms of that metal, drawn at random from the perfect cell, and the difference is added to the initial-state shift. A defect's cell is aligned with the perfect one on the levels of the half of the atoms that lie furthest from the defect. The atoms described are any hydroxyl's O, the nearest metal to any H on metal and, where electrons are trapped, the nearby metal or pair of metals whose spheres gain most s electrons in r²SCAN. Beside an H, those must also match the metals that hold the electrons in our DFT code. If that leaves no O or no metal, the most changed one is added, which is that within 4 Å whose 1s level the defect moves most, up or down. In, Ga and Zn count as bonded to O within 2.65, 2.35 and 2.5 Å, and to H within 2.45, 2.2 and 2.25, and H to O within 1.3.", "film's_making": "The film is modelled by 8 cubic, periodic and stoichiometric cells of 168 atoms, with no surface and no hydrogen of their own. A learned potential cooled each from a melt, at 10 K/ps from 1,900 to 700 K, in a swollen box that it then released, which left it less dense, with wider voids. r²SCAN relaxed the cells to zero pressure, though a cube keeps a shear stress of about 1 GPa, and aged them: it put a vacancy (neutral, and +2) or a proton at each O, or a hydride beside each metal atom, relaxed, undid that and relaxed again, and kept any form that was over 0.04 eV lower with no O–O or metal–metal bond. A wider search can still find lower ones. A sputtered or ALD film isn't made so, and its structure may differ.", "known_errors": "An initial-state shift can have the wrong sign beside a defect: in our first 450 or so defects, r²SCAN's hole added 0.4 to 1.0 eV at a hydroxyl, and took 0.3 to 1.0 eV from a metal with trapped electrons, 0.2 ± 0.1 from a hydride's metal and 0.1 ± 0.2 from an O beside a vacancy. Beside a charged defect that was alone, with no free carriers, the shifts would be roughly 0.2 eV higher for each positive charge and lower for each negative one, which can be 100% of them, and that isn't added. The few drawn atoms leave the zero of the shifts with a hole unsure by about 0.04 eV, or 8% of a shift of 0.5 eV. In five defects' cells, a cutoff of 600 eV or four k-points moved r²SCAN's shifts by at most 0.01 eV, or 2% of their mean size. Between gases, such shifts were within about 5% of those of PySCF with all electrons, though each metal had only two or three gases. No larger cell was tried, and no second code has repeated a film.", "lab_check": "Against hydroxyls' measured O 1s shifts in eight crystalline hydroxides and oxyhydroxides, r²SCAN's were 14% (0.16 eV) off on average, mostly too small, which passes our bar of 25%. LAK's and HSE06's were 12% off. In amorphous InGaZnO₄, ZnGa₂O₄ and ZnAl₂O₄, seven separations of O 1s from a metal's line, less the same in that metal's own oxide, were 92% (0.23 eV) off in r²SCAN, which misses that bar, though the sources themselves scatter by 0.1 to 0.3 eV. The shifts of metal–metal bonds in GaSe and InSe had the right sign and were 33% too small, but are too few for a test. No shift at a vacancy or a hydride was checked.", "series": "XPS shifts: added H atoms in amorphous InGaZnO₄ of low density (5.24 g/cm³)", "cell": {"name": "cell 1, site 110, from a later search", "atoms_with_no_defect": "In24 Ga24 Zn24 O96", "side_Å": 13.43, "film's_density_g/cm³": 5.24}, "charge": "+1", "hydrogen_is": "a hydroxyl", "atoms_within_4_Å_of_the_defect_or_described_below,_by_their_numbers_in_this_cell,_xyz_in_Å": "H 168: 0.00 0.00 0.00; O 107: 0.53 -0.81 -0.01; O 79: -0.54 1.04 1.89; Ga 31: 2.40 -0.37 0.25; Ga 30: 0.22 -0.59 2.56; O 72: -2.06 -1.64 -0.89; In 16: -0.68 -2.70 0.51; O 157: 2.51 1.46 0.09; O 81: 1.99 0.03 2.23; In 11: 1.43 2.13 1.79; O 129: -1.90 -1.70 1.95; Zn 71: -1.58 -1.15 -2.64; O 127: 2.64 -1.25 -1.62; O 153: 0.62 -2.38 2.31; Ga 32: -2.31 1.65 2.14; In 14: 1.11 -0.25 -3.37; O 110: 0.39 -2.18 -2.95; In 9: -3.46 -1.12 0.63; O 100: 1.72 1.63 -2.84; O 139: 0.98 -3.61 -0.30; Ga 29: 1.65 -2.87 -1.79; O 120: -3.65 0.80 1.20; O 121: -0.86 0.06 -3.87; O 155: 0.67 3.83 0.94", "about_this_form": ["The film doesn't go back once this defect is undone, so its changes include a lasting rearrangement."], "atoms": [{"line": "O 1s of atom 107", "is": "a hydroxyl's O", "neighbours_(and_how_many_O_each_metal_has)": "Ga at 1.94 Å (5 O), In at 2.31 Å (6 O); H at 0.968 Å", "from_the_defect_Å": 0.97, "in_the_perfect_film": "Ga at 1.89 Å (4 O), In at 2.06 Å (4 O), In at 2.22 Å (6 O)", "moved_from_there_Å": 0.33, "initial-state_shift_in_r²SCAN_eV": 0.58, "of_which_the_change_from_the_perfect_film_eV": 0.71, "shift_with_the_hole_eV": {"r²SCAN": 1.36, "LAK": 1.51, "HSE06": 1.38}}, {"line": "Ga 2p of atom 29", "is": "the most changed metal within 4 Å", "neighbours": "O at 1.80, 1.84, 1.85 and 1.91 Å; nearest metal In at 3.11 Å", "from_the_defect_Å": 3.76, "in_the_perfect_film": "O at 1.81, 1.82, 1.86 and 1.89 Å; nearest metal In at 2.90 Å", "moved_from_there_Å": 0.18, "initial-state_shift_in_r²SCAN_eV": 0.29, "of_which_the_change_from_the_perfect_film_eV": 0.53, "shift_with_the_hole_eV": {"r²SCAN": 0.32, "LAK": 0.31, "HSE06": 0.31}}], "other_atoms_within_4_Å": {"columns": "the atom (and its neighbours), its distance from the defect in Å, its initial-state shift in r²SCAN, and the change in that from the perfect film, in eV", "rows": ["O 79 (InGa2) 2.22 0.11 0.20", "Ga 31 (5 O, was 4 O) 2.45 0.13 0.27", "Ga 30 (4 O, was 5 O) 2.64 -0.17 0.09", "O 72 (In3Zn) 2.78 0.04 0.06", "In 16 (6 O) 2.83 -0.09 0.13", "O 157 (InGaZn) 2.90 -0.45 0.12", "O 81 (InGa2Zn) 2.99 -0.34 0.16", "In 11 (5 O) 3.12 -0.21 0.29", "O 129 (In2Ga, was In2Ga2) 3.21 0.17 -0.04", "Zn 71 (4 O) 3.28 0.51 0.12", "O 127 (In2Ga2, was In2Ga) 3.34 0.67 0.74", "O 153 (InGa2) 3.37 -0.48 0.10", "Ga 32 (4 O) 3.56 -0.20 -0.05", "In 14 (5 O, was 4 O) 3.56 0.43 0.35", "O 110 (InGaZn2, was InGaZn) 3.69 0.54 0.68", "In 9 (5 O) 3.69 0.54 0.11", "O 100 (InZn3, was In2Zn2) 3.70 -0.11 0.01", "O 139 (InGaZn) 3.76 0.07 0.24", "O 120 (InGaZn) 3.93 0.27 0.04", "O 121 (In2Zn) 3.96 -0.09 -0.10", "O 155 (In2Zn) 4.00 -0.49 -0.02"]}, "initial-state_shifts_in_r²SCAN_of_the_cell's_95_O_other_than_a_hydroxyl's": {"mean_change_from_the_perfect_film_of_the_13_within_4_Å_eV": 0.17, "greatest_eV": {"here": 0.97, "at_the_same_sites_in_the_perfect_film": 0.74}, "number_over_+0.8_eV": {"here": 2, "at_the_same_sites_in_the_perfect_film": 0}}, "rough_addition_to_the_shifts_beside_the_defect_if_it_were_alone,_with_no_background_or_free_carriers,_as_a_point_charge_in_the_film's_calculated_static_permittivity_eV": 0.25, "mean_seconds_for_one_hole_on_16_vCPUs,_with_the_last_two_starting_from_r²SCAN's_orbitals": {"the start in PBEsol": 271, "r²SCAN": 464, "LAK": 532, "HSE06": 2274}, "run_times": ["r²SCAN ground state, with core levels and field gradients, in VASP, 2 runs (168 to 169 atoms): 721 to 1,159 s each on 16 vCPUs (AMD EPYC, Intel Xeon).", "single points with a core hole in r²SCAN, then LAK, then HSE06, in VASP, 2 runs (169 atoms): 3,339 to 3,748 s each on 16 vCPUs (AMD EPYC, Intel Xeon).", "LAK ground state, with core levels and field gradients, in VASP (169 atoms): 643 s on 16 vCPUs (Intel Xeon).", "HSE06 ground state, with core levels and field gradients, in VASP (169 atoms): 3,104 s on 16 vCPUs (AMD EPYC)."]}